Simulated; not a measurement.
{"formula": "HfTa2Cr8Al", "space_group": "P3m1", "property": "magnetic ground state among collinear orders", "method": {"name": "r²SCAN", "program": "dft", "known_error": "On metals of V to Ni other than oxides and halides in our tests, it told rightly whether a magnet has a net moment or is an antiferromagnet in 82 of 96, made strong magnets' net moments 14% too large on average, and gave moments to 13 of 22 that have no magnetic order. Its competing phases and elements may have used any of our builds. Put on one zero, their energies agreed within 0.13 meV per atom in nine of ten, but about one magnetic run in fifty ended in another state."}, "notes": ["The values leave out spin–orbit coupling.", "r²SCAN puts the magnetic metals Cr, Fe and Co too low in energy beside many of their compounds, so one that has been made can seem unstable, most of all where that element is among its competing phases."], "values": {"magnetic_order": "none", "kind_of_order_is_decided_in_this_method": true, "net_moment_μB_per_formula_unit": 0.0}, "structure": {"cell": {"a": 4.865, "c": 7.983}, "sites": [["Hf", "1a", 0, 0, 0], ["Ta", "1b", "1/3", "2/3", 0.1267], ["Ta", "1b", "1/3", "2/3", 0.5033], ["Cr", "1c", "2/3", "1/3", 0.0615], ["Cr", "1c", "2/3", "1/3", 0.5619], ["Cr", "3d", 0.4974, 0.5026, 0.8084], ["Cr", "3d", 0.8368, 0.1632, 0.3165], ["Al", "1a", 0, 0, 0.6243]], "relaxed_in": "r²SCAN", "starting_structure": "a calculated one, made by putting other elements into a structure from the Materials Project or the Crystallography Open Database and relaxing it with the learned potential PET-OMat"}, "ground_state": {"method": "r²SCAN", "program": "dft", "energy_above_hull_meV_per_atom": 179}, "notes_on_the_results": {"notes": ["No lower state came from starting with parallel or opposed spins."]}}